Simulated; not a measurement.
{"conductor": "PtSi (MnP type)", "space_group": "Pnma (62)", "shape": "a free-standing wire along [100]", "atoms_in_the_bare_cut's_repeat": "Pt3Si3", "nominal_diameter_nm_at_r²SCAN's_lattice": 0.45, "series": ["The wires of PtSi (MnP type) along [100]"], "about": "The ballistic conductance counts the channels that are open along the current, with the atoms at rest. It's the most that this perfect periodic structure could pass, with ideal contacts, and isn't a resistivity: a real line conducts far less once it's longer than a mean free path, and roughness can scatter its surface's states most.", "method": "Plane-wave PAW DFT in VASP, in r²SCAN, PBEsol, RPBE and PBEsol+SOC, at 450 eV, with the datasets Si and Pt, about 11 Å of vacuum and no dipole correction. The structure is r²SCAN's, and in PBEsol and RPBE it's scaled evenly to that method's own bulk volume, without being relaxed again. PBEsol+SOC adds spin–orbit coupling to PBEsol's converged potential, without further self-consistency. The self-consistent run, which gives the work function, has a Gaussian smearing of 0.06 eV, and k-points that span 60 Å or more. In its fixed potential we took the bands and their slopes at 48 k-points in r²SCAN, on a mesh that is 4 times as fine near the Fermi level. Our own script then continued each level linearly across its cell of that mesh, found the chemical potential at 300 K, and averaged the number of open channels over the electrons' energies. The bulk's values are calculated likewise, along the same direction. The nominal diameter and cross-section are those of a cylinder that holds the conductor's atoms at the bulk's mean volume for an atom. The excess energy is at 0 K, over as much of the bulk crystal as its atoms make. 1 fΩ m² is 10⁻¹⁵ Ω m², and one quantum is 77.5 µS.", "structure_found_by": "Of the round cuts of about this diameter through the crystal, we took the one that breaks the fewest bonds for its girth and keeps near the formula, by a count of bonds and not by DFT. It keeps r²SCAN's bulk lattice along its axis, in the shortest repeat. PBEsol relaxed all its atoms, both as cut and from a shaken start with no symmetry. The shaken one ended no lower, to within 4 meV, so r²SCAN then relaxed the other. Longer repeats and other packings weren't searched, so it needn't be the lowest form, and a real wire might reconstruct or break up. r²SCAN's relaxation has 0.1 eV of smearing, and k-points that span 80 Å or more. With those it also tried a start with parallel moments and one with mixed signs. No moment of 0.1 μB stayed that lowers the cell by 3 meV, so the final runs start with no spin. r²SCAN was also searched again with its final run's settings, from parallel and mixed moments, and the lowest settled state is taken if it's over 3 meV lower, in that method alone and with no further relaxation.", "tests": "Our sums gave free electrons' exact conductance within 1% in one, two and three dimensions, but they can miscount at a node or a small gap, usually upwards, unless the mesh there is very fine. Several metals' bulk conductances are within about 1% of those that a second code, our DFT code, gave by another method, and CoSi's and CuAl2's within 3%. A finer mesh moved most tested bulks' by at most about 1%. In six wires, of Cu, Ru, Mo, NiAl, CoSi and NbAs, a cutoff of 600 eV, 5 Å more vacuum or denser k-points in the self-consistent run moved r²SCAN's conductance by at most 1.3%, its excess energy by 0.2% and its work function by 0.09 eV (2%). Two other settings matter more. ", "lab_check": "The conductance hasn't been checked against measurements. The work functions missed our check, on 24 clean faces of ten elements, in films of 1.5 nm or more, against Derry, Kern and Worth's recommended values (as arXiv:1902.07811 quotes them). On average r²SCAN's were 0.28 eV (5.9%) off, PBEsol's 0.20 eV (4.2%) and RPBE's 0.41 eV (8.7%), mostly too low, where our mark was 5%. Their changes between faces were 38 to 43% off, against a mark of 35%, though about 89% had the right sign.", "doubts": ["Some of these results are doubtful; see the notes after them."], "results": {"r²SCAN": {"ballistic_conductance_along": {"[100]": {"in_quanta_of_2e2_over_h": 0.0002, "per_area_of_the_cross_section_per_fOhm_m2": 0.0001, "the_bulk's_per_fOhm_m2": 0.456, "over_the_bulk's": 0.0003, "quanta_with_the_chemical_potential_shifted_by_eV": {"-0.2": 0.207, "-0.1": 0.0054, "+0.1": 0.0061, "+0.2": 0.227}, "conductivity_over_the_bulk's_if_all_states_had_one_lifetime": 0.0}}, "gap_eV": 0.47, "density_of_states_at_the_chemical_potential_per_eV_and_atom_of_the_conductor": 0.0005, "the_bulk's_density_of_states": 0.222, "work_function_eV": 4.61, "excess_energy_eV_per_atom": 1.443, "excess_energy_per_nominal_surface_J_m2": 1.73}, "PBEsol": {"lengths_scaled_by": 0.9954, "ballistic_conductance_along": {"[100]": {"in_quanta_of_2e2_over_h": 0.001, "per_area_of_the_cross_section_per_fOhm_m2": 0.0005, "the_bulk's_per_fOhm_m2": 0.45, "over_the_bulk's": 0.0011, "quanta_with_the_chemical_potential_shifted_by_eV": {"-0.2": 0.545, "-0.1": 0.0244, "+0.1": 0.0225, "+0.2": 0.526}, "conductivity_over_the_bulk's_if_all_states_had_one_lifetime": 0.0002}}, "gap_eV": 0.39, "density_of_states_at_the_chemical_potential_per_eV_and_atom_of_the_conductor": 0.0018, "the_bulk's_density_of_states": 0.233, "work_function_eV": 4.61, "excess_energy_eV_per_atom": 1.569, "excess_energy_per_nominal_surface_J_m2": 1.9}, "RPBE": {"lengths_scaled_by": 1.0107, "ballistic_conductance_along": {"[100]": {"in_quanta_of_2e2_over_h": 0.0011, "per_area_of_the_cross_section_per_fOhm_m2": 0.0005, "the_bulk's_per_fOhm_m2": 0.434, "over_the_bulk's": 0.0012, "quanta_with_the_chemical_potential_shifted_by_eV": {"-0.2": 0.6, "-0.1": 0.0303, "+0.1": 0.0224, "+0.2": 0.524}, "conductivity_over_the_bulk's_if_all_states_had_one_lifetime": 0.0002}}, "gap_eV": 0.39, "density_of_states_at_the_chemical_potential_per_eV_and_atom_of_the_conductor": 0.002, "the_bulk's_density_of_states": 0.243, "work_function_eV": 4.47, "excess_energy_eV_per_atom": 1.122, "excess_energy_per_nominal_surface_J_m2": 1.32}, "PBEsol+SOC": {"lengths_scaled_by": 0.9954, "ballistic_conductance_along": {"[100]": {"in_quanta_of_2e2_over_h": 0.0008, "per_area_of_the_cross_section_per_fOhm_m2": 0.0004, "the_bulk's_per_fOhm_m2": 0.451, "over_the_bulk's": 0.0009, "quanta_with_the_chemical_potential_shifted_by_eV": {"-0.2": 0.515, "-0.1": 0.0217, "+0.1": 0.0159, "+0.2": 0.502}, "conductivity_over_the_bulk's_if_all_states_had_one_lifetime": 0.0001}}, "gap_eV": 0.41, "density_of_states_at_the_chemical_potential_per_eV_and_atom_of_the_conductor": 0.0014, "the_bulk's_density_of_states": 0.242}}, "agreement_on_the_conductance_per_area": {"[100]": {"range_across_methods_as_percent_of_their_mean": 109, "it_is": "below the bulk's in every method"}}, "inside_the_wire": {"about": "In r²SCAN.", "a_bond_joins_atoms_of_the_ideal_cut_within_A": 2.9, "percent_of_the_bulk's_bonds_lost": 50, "mean_change_in_a_bond's_length_percent": -2.1, "widest_distance_across_between_nuclei_A": 4.5, "percent_of_atoms_that_lost_a_bond": 100}, "structure_in_r²SCAN": {"repeat_A": [[5.6158, 0.0, 0.0]], "currents'_directions": {"[100]": [1.0, 0.0, 0.0]}, "atoms_A": [["Si", 4.376, 3.969, 5.552], ["Pt", 0.054, 4.273, 7.506], ["Si", 1.501, 2.608, 6.538], ["Pt", 2.954, 4.165, 7.379], ["Pt", -0.26, 1.96, 5.396], ["Si", 1.57, 5.975, 7.38]]}, "notes_on_the_results": {"doubts": ["An atom moved by 0.7 Å from the ideal cut, so this has partly rebuilt itself, and may no longer have the named faces or the crystal's packing.", "In r²SCAN, PBEsol, RPBE and PBEsol+SOC it has a gap, so only thermal carriers conduct, and their number is very unsure, as these functionals usually underestimate gaps. The work function is then counted from within that gap."]}, "run_times": ["r²SCAN relaxation of a bulk crystal, in VASP, 2 runs (8 atoms): 146 to 396 s each on 16 vCPUs (AMD EPYC).", "r²SCAN bands of a bulk crystal, in VASP (8 atoms): 696 s on 32 vCPUs (AMD EPYC).", "PBEsol relaxation of a bulk crystal, in VASP, 2 runs (8 atoms): 35 to 185 s each on 16 vCPUs (Intel Xeon).", "PBEsol bands of a bulk crystal, in VASP (8 atoms): 383 s on 32 vCPUs (Intel Xeon).", "RPBE relaxation of a bulk crystal, in VASP, 2 runs (8 atoms): 37 to 181 s each on 16 vCPUs (AMD EPYC, Intel Xeon).", "RPBE bands of a bulk crystal, in VASP (8 atoms): 431 s on 32 vCPUs (AMD EPYC).", "PBEsol bands with spin–orbit coupling of a bulk crystal, in VASP (8 atoms): 1,578 s on 32 vCPUs (AMD EPYC).", "PBEsol relaxation of a wire, in VASP, 2 runs (6 atoms): 219 to 252 s each on 16 vCPUs (AMD EPYC, Intel Xeon).", "r²SCAN relaxation of a wire, in VASP (6 atoms): 490 s on 16 vCPUs (AMD EPYC).", "r²SCAN single point of a wire, in VASP, 4 runs (6 atoms): 182 to 419 s each on 16 vCPUs (AMD EPYC).", "r²SCAN bands of a wire, in VASP (6 atoms): 275 s on 16 vCPUs (Intel Xeon).", "r²SCAN single point of a bulk crystal, in VASP (8 atoms): 249 s on 16 vCPUs (AMD EPYC).", "PBEsol bands of a wire, in VASP (6 atoms): 167 s on 16 vCPUs (Intel Xeon).", "PBEsol single point of a bulk crystal, in VASP (8 atoms): 120 s on 16 vCPUs (AMD EPYC).", "RPBE bands of a wire, in VASP (6 atoms): 227 s on 16 vCPUs (AMD EPYC).", "RPBE single point of a bulk crystal, in VASP (8 atoms): 111 s on 16 vCPUs (AMD EPYC).", "PBEsol bands with spin–orbit coupling of a wire, in VASP (6 atoms): 875 s on 16 vCPUs (AMD EPYC)."]}